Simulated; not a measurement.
{"material": "amorphous SiO₂/largely crystalline HfO₂ with an oxide layer of 50% Bi and 50% La", "family": "dipole layers between amorphous silica and largely crystalline hafnia", "design": {"dopant": "La", "codopant": "Bi", "share": 50}, "added_cations_1e14_per_cm2": {"Bi": 3.63, "La": 3.63}, "method": "Learned potentials made this structure. NEP89 quenched the two films, and PET-MAD relaxed them, and then, with every mass set to 25 u, melted the middle of the stack at 5000 K, held it at 3200 K for 4.5 ps, cooled it to 1400 K in 9 ps and then to 100 K, and relaxed it. r²SCAN at 500 eV (PAW, Γ point, dipole correction) then relaxed it for up to 12 steps, towards 0.12 eV/Å. Atoms tagged 0 stayed where the potentials put them, and those tagged 2 moved as one body. The undoped stacks' and crystalline oxides' values were calculated beforehand in the DFT code, with the same PAW files. A threshold shift is the vacuum step of a blank, which is the same stack with a layer of HfO₂, less this stack's.", "check_against_measurements": "This method missed its check: for six elements, differences between mean shifts were 0.32 V off, where 0.25 was allowed and predicting no change gives 0.44. That supports a large change's direction, and not its size. The other quantities are unchecked. No measured shift was compared for Bi.", "limits": "There is no silicon channel, gate metal or fixed charge, and the layer was put at the interface by hand. The potentials have no explicit long-range electrostatics. PET-MAD's energies favour large dipoles more than r²SCAN's do, so it probably exaggerates differences between layers. The slab's free faces can set its gap. The melt's height is fixed by an assumed volume for each oxide, which the added thickness mostly repeats.", "note": "This is one small glass. Its step scatters from glass to glass by 0.6 to 1.2 V, depending on the layer, so only the mean of many is a prediction. A state's shares are as the DFT code divides it among the atoms, and another division would give other shares.", "zero_of_the_shifts": "The blank only adds HfO₂ to HfO₂, which should shift nothing, yet its vacuum step lies 0.26 ± 0.05 V from that of the stack with no layer, for an unknown cause. So the zero of these shifts is unsure by about that much, and those from the blank were mostly more negative than the measured ones.", "threshold_shift_of_all_cells_V": {"mean": -0.727, "standard_error": 0.077, "cells": 128, "mean_from_the_stack_with_no_layer": -0.463}, "r2SCAN": {"vacuum_step_hafnia_less_silica_eV": -0.855, "slab_gap_eV": 3.695, "highest_filled_state_shares": {"Si": 0.02, "O": 0.91, "Hf": 0.01, "Bi": 0.0, "La": 0.06}, "lowest_empty_state_shares": {"Si": 0.04, "O": 0.42, "Hf": 0.0, "Bi": 0.54, "La": 0.0}, "threshold_shift_V": -0.393, "largest_force_left_eV_per_angstrom": 0.136, "dopants": {"Bi": {"effective_coordination_number": 2.93, "oxygen_bond_angstrom": 2.121, "share_of_its_oxygens_on_Si": 0.82, "share_of_its_oxygens_on_Hf": 0.09}, "La": {"effective_coordination_number": 4.87, "oxygen_bond_angstrom": 2.408, "share_of_its_oxygens_on_Si": 0.38, "share_of_its_oxygens_on_Hf": 0.56}}, "Si_O_Si_bridges": 39, "oxygens_on_one_Si": 18, "O_O_bonds": 0}, "structure_from_the_learned_potentials": {"cell_angstrom": [10.5, 10.5, 30.0], "elements": "Si O O O O O O Si O Si O O Si O Si Si O O O O O O O Si O Si Si Si O Si O O Si O Si O O O Si Si O O O O O O Si Si O O O O O O Si Si O O O O O Si Si O O O O Si O Si O Si Hf O O Hf O O Hf Hf Hf O O Hf O O Hf O O O O O O Hf Hf O O Hf O O O O O O O O Hf O O Hf O O Hf Hf O O Hf O O O O O O Hf O Hf O O O Hf O O O Hf Hf Hf Hf O O O O O Hf Hf O O Bi Bi Bi O Bi O La O O La O O O La La O O O", "tags": "11101010101011101001100101010110001111101001011000011100110100110100000121111222111222112121221211121112111222122122121122212111121221212121222211111111111111111111", "positions_angstrom": [[5.583, 4.124, 13.813], [4.071, 9.674, 9.969], [4.472, 9.09, 18.713], [4.388, 4.452, 6.319], [1.892, 5.432, 10.306], [7.135, 4.186, 6.252], [9.978, 4.561, 10.402], [8.097, 5.47, 6.628], [6.057, 2.736, 13.019], [2.338, 1.19, 6.064], [1.398, 3.637, 12.213], [5.652, 2.505, 7.697], [4.876, 8.262, 9.69], [6.142, 8.488, 10.651], [1.352, 6.209, 17.106], [0.326, 8.301, 8.689], [8.141, 8.729, 12.06], [5.387, 7.601, 8.297], [7.51, 8.94, 7.23], [6.339, 0.024, 12.486], [1.946, 1.916, 18.735], [2.685, 3.723, 8.032], [7.8, 0.941, 7.821], [0.994, 4.126, 10.753], [9.202, 10.196, 5.675], [6.418, 1.218, 13.611], [0.176, 9.542, 6.006], [0.049, 8.536, 13.582], [9.549, 5.746, 5.927], [4.318, 0.708, 10.51], [8.309, 6.464, 10.653], [5.148, 8.707, 6.035], [6.307, 1.23, 8.468], [0.181, 9.492, 7.62], [2.408, 6.952, 10.56], [4.28, 3.836, 14.747], [9.621, 8.466, 9.776], [0.167, 10.06, 13.068], [8.557, 5.065, 9.838], [5.132, 10.328, 6.291], [6.732, 4.911, 14.593], [1.743, 5.409, 6.091], [5.978, 4.854, 8.533], [10.278, 7.508, 12.296], [0.517, 6.892, 7.898], [3.547, 1.801, 9.576], [2.097, 8.719, 15.763], [0.481, 6.482, 6.324], [0.49, 7.967, 5.539], [2.345, 2.781, 5.606], [3.814, 0.568, 5.746], [3.966, 6.985, 10.098], [1.616, 8.117, 9.718], [7.522, 3.975, 10.482], [2.765, 4.144, 6.461], [6.256, 7.944, 6.966], [5.018, 5.098, 12.546], [8.972, 0.359, 17.146], [8.501, 5.274, 8.203], [5.928, 1.251, 10.059], [6.557, 0.323, 5.629], [7.849, 10.387, 6.559], [6.534, 8.949, 12.151], [2.579, 7.269, 12.137], [1.267, 0.123, 5.434], [1.118, 2.778, 9.787], [5.297, 0.058, 7.917], [2.272, 2.344, 8.777], [1.971, 1.234, 7.647], [5.749, 4.013, 7.143], [7.004, 6.656, 6.348], [9.106, 7.772, 11.166], [9.992, 2.175, 24.131], [1.548, 6.254, 18.735], [4.715, 3.658, 20.001], [0.602, 5.812, 20.482], [7.214, 9.264, 19.009], [3.594, 3.924, 24.557], [2.151, 7.422, 23.036], [4.742, 5.672, 24.124], [9.562, 8.971, 16.69], [8.076, 7.591, 17.145], [1.967, 7.408, 20.901], [9.99, 5.674, 24.139], [5.992, 5.673, 22.539], [6.034, 0.422, 24.505], [0.774, 2.084, 20.378], [9.48, 5.418, 19.384], [8.842, 7.425, 24.566], [3.868, 1.017, 11.992], [8.845, 0.431, 24.566], [1.974, 0.423, 20.906], [8.843, 3.923, 24.561], [4.74, 9.169, 24.129], [0.542, 9.134, 20.421], [0.741, 9.167, 22.554], [7.133, 2.061, 18.825], [8.446, 0.414, 19.142], [3.499, 9.459, 15.494], [0.785, 3.926, 24.504], [4.649, 7.4, 20.647], [1.634, 4.714, 16.631], [9.963, 0.374, 20.485], [3.269, 9.171, 22.742], [9.879, 7.476, 20.731], [7.138, 7.428, 20.842], [8.36, 7.319, 19.241], [8.521, 2.175, 22.742], [0.785, 0.424, 24.504], [7.407, 7.424, 23.032], [2.343, 2.197, 15.919], [3.593, 7.422, 24.556], [9.992, 9.173, 24.141], [5.585, 5.523, 20.221], [8.52, 9.176, 22.755], [3.266, 5.672, 22.74], [5.805, 9.162, 20.414], [0.748, 2.173, 22.548], [4.263, 5.828, 18.647], [7.205, 0.426, 20.927], [0.74, 5.677, 22.552], [3.272, 2.171, 22.747], [6.034, 3.929, 24.504], [5.929, 2.185, 20.475], [3.594, 0.42, 24.56], [3.272, 7.467, 19.17], [4.353, 1.111, 17.606], [1.964, 9.189, 18.981], [1.457, 3.959, 20.834], [7.408, 0.425, 23.038], [4.681, 0.508, 20.448], [8.519, 5.675, 22.751], [6.033, 7.419, 24.5], [8.242, 3.9, 18.811], [7.405, 3.925, 23.032], [3.19, 0.307, 19.111], [4.74, 2.172, 24.136], [8.827, 4.004, 16.926], [5.994, 2.179, 22.554], [7.202, 3.884, 20.848], [0.784, 7.424, 24.514], [5.994, 9.168, 22.547], [2.156, 3.922, 23.031], [2.157, 0.421, 23.033], [5.713, 8.064, 13.227], [0.96, 9.662, 16.408], [5.27, 10.152, 16.423], [5.474, 4.008, 10.384], [9.598, 1.36, 12.786], [9.373, 8.342, 14.71], [4.026, 6.817, 13.531], [10.473, 6.877, 16.678], [2.642, 2.226, 13.665], [2.505, 7.378, 16.7], [1.466, 8.128, 14.363], [0.184, 2.245, 16.593], [7.964, 1.205, 14.107], [7.01, 5.623, 18.798], [9.73, 2.511, 19.143], [8.463, 5.905, 15.646], [3.646, 3.485, 17.151], [0.21, 2.099, 14.314], [9.718, 8.943, 18.773], [5.358, 1.015, 14.812]]}, "structure_after_r2SCAN": {"cell_angstrom": [10.5, 10.5, 30.0], "elements": "Si O O O O O O Si O Si O O Si O Si Si O O O O O O O Si O Si Si Si O Si O O Si O Si O O O Si Si O O O O O O Si Si O O O O O O Si Si O O O O O Si Si O O O O Si O Si O Si Hf O O Hf O O Hf Hf Hf O O Hf O O Hf O O O O O O Hf Hf O O Hf O O O O O O O O Hf O O Hf O O Hf Hf O O Hf O O O O O O Hf O Hf O O O Hf O O O Hf Hf Hf Hf O O O O O Hf Hf O O Bi Bi Bi O Bi O La O O La O O O La La O O O", "tags": "11101010101011101001100101010110001111101001011000011100110100110100000121111222111222112121221211121112111222122122121122212111121221212121222211111111111111111111", "positions_angstrom": [[5.332, 3.742, 13.739], [4.124, 9.584, 9.932], [4.266, 8.329, 18.453], [4.388, 4.452, 6.319], [1.66, 5.484, 10.366], [7.135, 4.186, 6.252], [9.842, 4.41, 10.367], [8.097, 5.47, 6.628], [5.965, 2.388, 13.024], [2.338, 1.19, 6.064], [1.229, 3.696, 12.263], [5.652, 2.505, 7.697], [4.746, 8.087, 9.681], [5.825, 7.958, 10.864], [1.189, 5.474, 16.839], [0.326, 8.301, 8.689], [8.032, 8.63, 11.895], [5.387, 7.601, 8.297], [7.51, 8.94, 7.23], [6.067, -0.276, 12.36], [1.717, 1.137, 18.477], [2.685, 3.723, 8.032], [7.8, 0.941, 7.821], [0.867, 4.116, 10.784], [9.202, 10.196, 5.675], [6.208, 0.844, 13.565], [0.176, 9.542, 6.006], [-0.064, 8.077, 13.476], [9.549, 5.746, 5.927], [4.303, 0.623, 10.465], [8.148, 6.335, 10.602], [5.148, 8.707, 6.035], [6.307, 1.23, 8.468], [0.181, 9.492, 7.62], [2.303, 6.953, 10.543], [3.997, 3.385, 14.58], [9.494, 8.36, 9.642], [0.052, 9.671, 13.233], [8.439, 4.941, 9.806], [5.132, 10.328, 6.291], [6.379, 4.558, 14.622], [1.743, 5.409, 6.091], [5.978, 4.854, 8.533], [10.214, 7.297, 12.04], [0.517, 6.892, 7.898], [3.563, 1.736, 9.511], [1.954, 8.029, 15.607], [0.481, 6.482, 6.324], [0.49, 7.967, 5.539], [2.345, 2.781, 5.606], [3.814, 0.568, 5.746], [3.697, 6.856, 9.732], [1.508, 8.201, 9.808], [7.417, 3.821, 10.416], [2.765, 4.144, 6.461], [6.256, 7.944, 6.966], [4.908, 4.777, 12.473], [8.78, -0.395, 16.912], [8.501, 5.274, 8.203], [5.913, 1.213, 10.057], [6.557, 0.323, 5.629], [7.849, 10.387, 6.559], [6.418, 8.648, 12.194], [2.812, 7.348, 12.029], [1.267, 0.123, 5.434], [1.163, 2.773, 9.835], [5.297, 0.058, 7.917], [2.272, 2.344, 8.777], [1.971, 1.234, 7.647], [5.749, 4.013, 7.143], [7.004, 6.656, 6.348], [8.987, 7.642, 11.011], [9.757, 1.387, 23.863], [1.346, 5.473, 18.468], [4.489, 2.859, 19.702], [0.397, 5.021, 20.211], [6.998, 8.495, 18.73], [3.359, 3.136, 24.289], [1.916, 6.634, 22.768], [4.507, 4.884, 23.856], [9.394, 8.223, 16.492], [7.95, 6.8, 16.902], [1.754, 6.613, 20.636], [9.755, 4.886, 23.871], [5.757, 4.885, 22.271], [5.799, -0.366, 24.237], [0.551, 1.308, 20.112], [9.272, 4.614, 19.129], [8.607, 6.637, 24.298], [3.735, 0.926, 11.904], [8.61, -0.357, 24.298], [1.756, -0.353, 20.642], [8.608, 3.135, 24.293], [4.506, 8.382, 23.861], [0.33, 8.344, 20.169], [0.506, 8.38, 22.286], [6.913, 1.281, 18.557], [8.24, -0.355, 18.906], [3.398, 8.686, 15.288], [0.55, 3.138, 24.236], [4.442, 6.615, 20.376], [1.421, 3.988, 16.332], [9.758, -0.402, 20.238], [3.034, 8.383, 22.474], [9.67, 6.673, 20.472], [6.923, 6.654, 20.577], [8.162, 6.518, 18.995], [8.286, 1.388, 22.474], [0.55, -0.364, 24.236], [7.172, 6.636, 22.764], [2.112, 1.486, 15.672], [3.358, 6.634, 24.288], [9.758, 8.386, 23.873], [5.366, 4.732, 19.961], [8.285, 8.388, 22.487], [3.031, 4.885, 22.472], [5.597, 8.381, 20.139], [0.513, 1.385, 22.28], [4.042, 5.031, 18.389], [6.988, -0.354, 20.658], [0.505, 4.889, 22.284], [3.037, 1.383, 22.479], [5.8, 3.141, 24.236], [5.702, 1.394, 20.201], [3.359, -0.368, 24.292], [3.076, 6.691, 18.906], [4.152, 0.392, 17.433], [1.757, 8.403, 18.741], [1.248, 3.174, 20.576], [7.173, -0.362, 22.77], [4.459, -0.278, 20.214], [8.284, 4.888, 22.483], [5.798, 6.631, 24.232], [8.013, 3.122, 18.542], [7.17, 3.138, 22.764], [2.967, -0.475, 18.875], [4.506, 1.385, 23.868], [8.593, 3.23, 16.668], [5.76, 1.391, 22.286], [6.954, 3.098, 20.585], [0.549, 6.637, 24.246], [5.76, 8.381, 22.279], [1.921, 3.134, 22.763], [1.922, -0.366, 22.765], [5.831, 7.799, 13.446], [0.815, 8.955, 16.262], [5.151, 9.526, 16.216], [5.364, 3.895, 10.31], [9.32, 0.789, 12.658], [9.209, 7.724, 14.488], [4.046, 6.602, 13.523], [10.341, 6.196, 16.413], [2.303, 1.994, 13.473], [2.358, 6.647, 16.488], [1.312, 7.5, 14.189], [-0.051, 1.482, 16.348], [7.757, 0.686, 14.043], [6.794, 4.845, 18.556], [9.496, 1.737, 18.9], [8.395, 5.147, 15.362], [3.422, 2.75, 16.976], [-0.123, 1.809, 14.049], [9.505, 8.18, 18.558], [5.181, 0.576, 14.774]]}, "run_times": ["melt and quench of 2 cells with the learned potential PET-MAD, 64 runs (164 atoms): 2,328 to 7,603 s each on 4 vCPUs (AMD EPYC, Intel Xeon).", "r²SCAN relaxation, 128 runs (164 atoms): 131 to 1,027 s each on 16 vCPUs (AMD EPYC, Intel Xeon).", "HSE06 single point, 4 runs (164 atoms): 417 to 1,067 s each on 16 vCPUs (AMD EPYC, Intel Xeon)."]}